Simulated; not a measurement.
{"step": "Ru(Me-amd)2(CO)2* → Ru(CH3NC(CH3)NCH2)(Me-amd)(CO)2* + H*", "covered_by": "Al*, 21 in the cell, or 13.2 a nm²", "abbreviations": {"Me-amd": "N,N'-dimethylacetamidinate, C4H9N2"}, "face": "Ru(0001)", "about": "Part of a network of reactions for the thermal atomic layer deposition of Ru on itself. The slab was cut from the crystal at rev-vdW-DF2's lattice (a = 2.711, c = 4.276 Å), and is 6.4 Å thick, with its lowest 50% of atoms held. In rev-vdW-DF2's tests of this slab with Cl, CO and an adatom, a finer k-mesh than the energies' moved an energy of adsorption by up to 0.01 eV (0.5%), a wider cell (where the site was the same) by 0.01 eV (0.6%), and more held layers by 0.07 eV (3.3%), where the percentages are of those energies' mean size.", "method": "Plane-wave PAW DFT in our DFT code. rev-vdW-DF2 made the structures and vibrations, from starts that learned potentials proposed, and r²SCAN+rVV10, optB88-vdW and RPBE are single points on those structures. optB88-vdW is close kin to rev-vdW-DF2, so their agreement shows little. RPBE has no dispersion, so it binds large fragments too weakly, to the slab and to each other. A star marks what is adsorbed. Energies are electronic, with no zero-point energy unless they say so. PET-MAD ran with D3 dispersion. The slab is Ru100, with its lowest 50 atoms held, in a cell of 1.59 nm² by 30 Å, with a dipole correction. Its k-mesh is 2×2 shifted for structures and 3×3 shifted for energies, which are extrapolated from a Gaussian smearing of 0.2 eV. Each energy had a search for lower electronic states. rev-vdW-DF2's also tested for a magnet, and the other methods have spin only where it found one. In a bond or a structure the slab's atoms are marked (s) and the layer's (l), and z is from the slab's highest atom under the layer alone. Atoms count as bonded within 1.22 times the sum of their covalent radii plus 0.1 Å, and hollows of different stacking aren't told apart. Wavenumbers are with the slab held still, so by the reduced mass the stretch of a bond to one of its atoms is too low, by up to about half where that atom is much the lighter. The layer is held still too, so the stretch of a heavy atom's bond to one of its light atoms can be several times too low. The layer serves as the surface. Its atoms stay near their places in the lowest arrangement found in which all touch the slab, and none of the slab's moves by over about 1.8 Å. Each energy is taken against that layer alone. Whatever the equation names is added to the whole layer. Whether such a layer would form, or last at a process's temperature, isn't tested here. Each reactant and product is at its lowest found, in a cell of its own with the whole layer. But Ru(Me-amd)2(CO)2* was sought by landing the free molecule, so a lower form may lie behind a barrier. A path may pass through such a form, and the values still count from the given one.", "the_layer_alone_in_rev-vdW-DF2": {"copies_by_their_bonds": {"Al to 3 Ru": 21}, "contacts_of_bonding_length_between_copies": {"Al–Al": 51}}, "search": "The learned potential PET-MAD began 18 scans and 40 guesses with the bonds half made, and refined the lowest. DFT tried 3 of its lowest paths, and a lower one may exist. Moves between sites are taken to be faster than the step.", "known_errors": ["Against 15 barriers of small molecules on Ru, Rh, Ir and NiAl, derived from measurements (three are those of functionals that match molecular beams, one of them RPBE), the mean absolute error was 0.41 eV (46% of the mean size) in rev-vdW-DF2, 0.50 (55%) in r²SCAN+rVV10, 0.35 (39%) in optB88-vdW and 0.16 (18%) in RPBE. On average rev-vdW-DF2 put the 7 from the gas 0.56 eV (77%) too low, the 5 splittings on the surface 0.29 eV (31%) too low and the 3 recombinations 0.28 eV (22%) too high. In rev-vdW-DF2, 29 differences between them of over 0.2 eV (0.87 on average) were 58% off, and 86% had the right sign. So rev-vdW-DF2 missed our pass mark (0.2 eV and 25%, with differences under 50% off and 85% right in sign). RPBE met it. Trends between faces are barely tested. No measured case had a halogen, a precursor or a large ligand, or was on Mo or a silicide.", "In all 26 whole reactions that were checked against tabulated enthalpies (of metal halides, carbonyls and RuO₄), all four methods put the way from the gaseous precursor to the film too far uphill, by a mean 1.6 to 1.9 eV a molecule (47% to 57% of the mean size). Their spread doesn't show this error, and how it's shared among the steps is unknown.", "That check is of clean faces. Among spectators only two values were checked, water's binding among O on Ru and CO's barrier to burning among O on Rh (with 0.44 of a layer, against the measured 0.5), and the mean absolute error was 0.18 eV (20% of the mean size) in rev-vdW-DF2, 0.33 (37%) in r²SCAN+rVV10, 0.18 (21%) in optB88-vdW and 0.27 (30%) in RPBE. These are too few for a pass.", "A lower arrangement may exist. A fragment that is no step's reactant has seldom had such a start.", "Of 161 random states and tops on covered faces, a search twice as long from another seed found one lower by over 0.1 eV for 29 (18%), by 1.12 eV at most, and only a higher one for 25. It found one for 1 of the 2 that had none.", "In 14 random cases with no spin in the narrower cells, VASP's r²SCAN+rVV10 gave the saddles' heights over their two ends within 0.008 eV of this program's on average (1.0% of their mean size), and 0.04 eV at worst."], "outcome": "The top is a saddle that was converged on DFT's forces, with a negative curvature along its mode. DFT relaxations from its two sides gave the structures before and after it. Those could stop at 0.05 eV/Å, so either may be a shelf and no true minimum.", "top_above_the_reactants_eV": {"covered": {"rev-vdW-DF2": 2.08, "r²SCAN+rVV10": 1.88, "optB88-vdW": 2.18, "RPBE": 2.4, "range": "0.52 eV, 24% of their mean size (0.30 eV without RPBE)"}, "clean": {"rev-vdW-DF2": 0.41, "r²SCAN+rVV10": 0.45, "optB88-vdW": 0.49, "RPBE": 0.46}}, "top_above_the_free_molecule_eV": {"covered": {"rev-vdW-DF2": 0.25, "r²SCAN+rVV10": -0.43, "optB88-vdW": 0.15, "RPBE": 2.78, "range": "3.21 eV, 356% of their mean size (0.68 eV without RPBE)", "signs": "differ"}, "clean": {"rev-vdW-DF2": -4.31, "r²SCAN+rVV10": -5.08, "optB88-vdW": -4.12, "RPBE": -0.32}}, "rise_of_the_top_from_the_clean_face_eV": {"rev-vdW-DF2": 4.56, "r²SCAN+rVV10": 4.65, "optB88-vdW": 4.27, "RPBE": 3.1, "range": "1.55 eV, 37% of their mean size (0.38 eV without RPBE)", "signs": "agree"}, "rates": {"about": "By transition-state theory, at kT/h over the highest in free energy of the top and the two sides, with no tunnelling, diffusion or count of equivalent paths. Where two fragments meet, a constant is per site, and is to be multiplied by both coverages. The adsorbate's atoms vibrate harmonically on a rigid slab, with imaginary modes and those under 50 cm⁻¹ raised to that, which understates the entropy of what is loosely bound. They leave out the layer's own vibrations and the entropy of its arrangements. The products apart have no energy here, so no rise to them is counted.", "°C": [200, 300, 400], "forward": {"rev-vdW-DF2_zero_point_change_to_the_top_eV": -0.21, "rev-vdW-DF2_prefactor_over_the_top_at_300_°C_per_s": "1.3e+12", "log10_rate_constant_per_s": {"rev-vdW-DF2": [-7.8, -4.3, -1.8], "r²SCAN+rVV10": [-5.7, -2.5, -0.3], "optB88-vdW": [-8.8, -5.2, -2.5], "RPBE": [-11.2, -7.1, -4.2], "range": [5.5, 4.6, 3.9], "range_without_RPBE": [3.1, 2.7, 2.2]}}, "from_the_gas": {"about": "Of an ideal gas that is trapped at every collision, and then either leaves or takes this step, on 15 sites a nm².", "collisions_per_site_and_s_at_10_Pa": [4500.0, 4100.0, 3700.0], "log10_chance_per_collision": {"rev-vdW-DF2": [-10.8, -10.6, -10.4], "r²SCAN+rVV10": [-3.6, -4.6, -5.3], "optB88-vdW": [-9.8, -9.8, -9.7], "RPBE": [-37.7, -32.8, -29.3], "range": [34.1, 28.2, 24.0], "range_without_RPBE": [7.2, 6.0, 5.1]}}}, "in_rev-vdW-DF2": {"apart": {"Ru(Me-amd)2(CO)2*": "N to 1 Al (×2); C to 1 Al; O to 1 Al"}, "along_the_path": {"before": {"eV_against_the_top_on_the_structures_mesh": -0.65, "parting_C28–H31_Å": 1.11, "bonded": "Ru to 1 Al; N to 1 Al; C to 1 Al; C to 2 Al; O to 2 Al"}, "top": {"eV_against_the_top_on_the_structures_mesh": 0.0, "parting_C28–H31_Å": 1.59, "bonded": "Ru to 1 Al; N to 1 Al; C to 1 Al; H to 1 Ru; C to 2 Al; O to 2 Al"}, "after": {"eV_against_the_top_on_the_structures_mesh": -1.22, "parting_C28–H31_Å": 3.01, "bonded": "Ru to 2 Al; N to 1 Al; C to 1 Al; H to 1 Al and 1 Ru; C to 2 Al; O to 1 Al"}}, "at_the_top": {"bonds_to_the_slab_Å": {"Ru1–Al(l)": [3.06], "N21–Al(l)": [2.02], "C22–Al(l)": [2.06], "H31–Ru(s)": [1.79], "C34–Al(l)": [2.03, 2.19], "O35–Al(l)": [1.84, 2.08]}, "own_bonds_Å": {"Ru1–N6": 2.11, "C2–N6": 1.44, "N6–C7": 1.33, "C7–C8": 1.5, "Ru1–N12": 2.25, "C7–N12": 1.34, "N12–C13": 1.45, "Ru1–N21": 2.21, "C17–N21": 1.46, "N21–C22": 1.5, "C22–C23": 1.53, "Ru1–N27": 2.02, "C22–N27": 1.48, "N27–C28": 1.32, "Ru1–C32": 1.86, "C32–O33": 1.16, "Ru1–C34": 1.9, "C34–O35": 1.37}, "bader_charge_e": -2.99, "bader_charges_e": {"Ru1": 1.15, "C2": 0.37, "N6": -1.14, "C7": 1.04, "C8": 0.01, "N12": -1.12, "C13": 0.36, "C17": 0.31, "N21": -1.23, "C22": -0.01, "C23": 0.01, "N27": -1.11, "C28": 0.5, "C32": 0.88, "O33": -1.14, "C34": -0.45, "O35": -1.42}, "work_function_eV": {"the_layer_alone": 4.56, "with_it": 3.92}, "wavenumbers_cm-1": "614i 15i 37 46 57 66 70 75 84 91 103 109 117 137 168 170 185 208 225 238 239 246 260 274 277 288 315 324 330 338 365 402 426 444 485 505 523 535 543 548 559 571 587 593 630 692 777 783 800 828 932 934 1006 1017 1045 1049 1057 1059 1077 1087 1089 1110 1112 1137 1153 1189 1192 1200 1335 1344 1382 1384 1388 1394 1407 1417 1421 1423 1429 1432 1438 1446 1450 1452 1497 1510 1555 1933 2847 2871 2874 2884 2915 2934 2947 2950 2952 2988 2989 2994 2998 3017 3017 3023 3045", "structure_Å": "Ru1 0.00 0.00 4.92; C2 1.31 -2.79 6.06; H3 1.55 -3.26 7.03; H4 2.27 -2.57 5.55; H5 0.78 -3.53 5.43; N6 0.56 -1.57 6.22; C7 -0.14 -1.19 7.27; C8 -0.11 -1.87 8.61; H9 0.75 -1.53 9.21; H10 -0.03 -2.96 8.50; H11 -1.02 -1.65 9.18; N12 -0.86 -0.10 6.99; C13 -1.27 0.84 8.01; H14 -1.81 0.35 8.84; H15 -1.95 1.58 7.57; H16 -0.42 1.39 8.44; C17 -2.40 -1.98 4.77; H18 -3.40 -2.26 4.37; H19 -2.52 -1.67 5.82; H20 -1.78 -2.88 4.75; N21 -1.76 -0.94 3.97; C22 -2.46 0.39 3.89; C23 -3.46 0.67 5.00; H24 -3.01 0.50 5.99; H25 -4.36 0.04 4.90; H26 -3.79 1.72 4.94; N27 -1.28 1.27 4.01; C28 -1.17 2.42 3.38; H29 -0.27 3.01 3.58; H30 -2.09 2.98 3.14; H31 -0.90 2.21 1.83; C32 1.43 1.04 5.48; O33 2.33 1.69 5.85; C34 0.84 -0.89 3.46; O35 2.20 -0.92 3.34; Al(l) -0.74 -1.35 2.28; Al(l) -3.24 0.59 1.99; Ru(s) -0.87 2.06 0.04; Al(l) 1.60 0.59 2.04; Al(l) 3.07 -1.87 2.02"}}, "notes": ["Ru(Me-amd)2(CO)2* is bound differently on the clean face (Ru to 2 Ru; N to 1 Ru (×3); H to 1 Ru; N to 2 Ru; C to 1 Ru), so the two faces' values are of unlike states.", "Ru(Me-amd)2(CO)2* is taken as it lands from the gas, with no full bond from its Ru to the slab. A form with one may be much lower, and may be the one in which it lands on another face.", "The two faces' tops are bound in unlike ways, so their difference includes a change of path.", "In RPBE the reactant lies above the free molecule at this structure, so barriers and rates from that state mean little there."], "notes_on_the_results": {"doubts": ["The top moves an atom of the slab or the layer by 1.28 Å, so it doesn't simply lie on the face as that was cut."]}, "run_times": ["a search for a fragment's layers with the learned potential PET-MAD (131 atoms): 2,350 s on 16 vCPUs (Intel Xeon).", "anneals by molecular dynamics, and relaxations with a learned potential, and not DFT (121 atoms): 147 s on one shared H100.", "relaxations with a learned potential, and not DFT (121 atoms): 2 s on one shared H100.", "rev-vdW-DF2 relaxation of a slab in our DFT code, 5 runs (121 atoms): 115 to 303 s each on 16 vCPUs (AMD EPYC, Intel Xeon).", "rev-vdW-DF2 single point on a slab in our DFT code, with a search for lower electronic states, 2 runs (121 atoms): 125 to 1,157 s each on 16 vCPUs (AMD EPYC, Intel Xeon).", "a search for a fragment's poses with the learned potential PET-MAD (156 atoms): 1,712 s on 16 vCPUs (AMD EPYC).", "a search for a step's saddles with the learned potential PET-MAD (156 atoms): 4,231 s on 16 vCPUs (Intel Xeon).", "rev-vdW-DF2 search for a saddle and its ends in our DFT code, with the learned potential PET-MAD choosing the steps (156 atoms): 4,526 s on 16 vCPUs (AMD EPYC).", "a run of our DFT code that needed more memory, 2 runs (121 to 156 atoms): 422 to 542 s each on 16 vCPUs (AMD EPYC, Intel Xeon).", "rev-vdW-DF2 single point on a slab in our DFT code, with a search for lower electronic states, 2 runs (121 to 156 atoms): 595 to 1,848 s each on 32 vCPUs (AMD EPYC, Intel Xeon).", "r²SCAN+rVV10 single point on a slab in our DFT code, with a search for lower electronic states, 2 runs (121 to 156 atoms): 578 to 694 s each on 16 vCPUs (AMD EPYC, Intel Xeon).", "optB88-vdW single point on a slab in our DFT code, with a search for lower electronic states, 2 runs (121 to 156 atoms): 150 to 211 s each on 16 vCPUs (AMD EPYC).", "RPBE single point on a slab in our DFT code, with a search for lower electronic states, 2 runs (121 to 156 atoms): 103 to 112 s each on 16 vCPUs (AMD EPYC).", "rev-vdW-DF2 force constants of an adsorbate by finite differences in our DFT code, 6 runs (156 atoms): 1,903 to 3,337 s each on 16 vCPUs (AMD EPYC, Intel Xeon)."]}